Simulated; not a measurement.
{"formula": "CuHg2AlTe4", "space_group": "Pmn2_1", "property": "band gap under pressure", "method": {"name": "r²SCAN+rVV10, from cells of slightly less and more volume with the shape and atoms relaxed, at 0 K", "program": "dft", "known_error": "In our tests of r²SCAN on nine mostly stiff crystals without moments, the gap's dE/d ln V was on average 1.0 eV from the measured one and its dE/dP 7 meV per GPa, though a soft crystal's error per GPa can be many times that."}, "notes": ["The remaining notes are on the crystal's structure and ground state.", "The ground state's two gaps alone don't show whether spin–orbit coupling has inverted the bands.", "r²SCAN+rVV10 puts Cu's and Ag's filled d levels too high, so such a compound's gap is typically 0.6 to 1.1 eV too narrow, and can close.", "With spin–orbit coupling a gap in r²SCAN+rVV10 is usually too narrow, unless the bands are inverted, so it needn't be nearer the real one than the gap without."], "caution": "Some of these results are doubtful; see the notes after them.", "values": {"gap_slope_with_pressure_meV_per_GPa": 71.0, "gap_slope_with_log_volume_eV": -3.5, "least_direct_gap_slope_with_log_volume_eV": -3.5, "hydrostatic_bulk_modulus_GPa": 49.3}, "structure": {"cell": {"a": 8.758, "b": 7.67, "c": 7.291}, "sites": [["Cu", "2a", 0, 0.1577, 0], ["Hg", "4b", 0.2475, 0.3282, 0.4918], ["Al", "2a", 0, 0.8324, 0.4999], ["Te", "2a", 0, 0.1446, 0.6475], ["Te", "2a", 0, 0.8524, 0.1398], ["Te", "4b", 0.244, 0.3191, 0.1053]], "relaxed_in": "r²SCAN+rVV10", "starting_structure": "a calculated one from the Alexandria database"}, "ground_state": {"method": "r²SCAN+rVV10", "program": "dft", "energy_above_hull_meV_per_atom": 7, "band_gap_eV": 0.52, "band_gap_with_spin_orbit_eV": 0.33, "magnetic_order": "none"}, "notes_on_the_results": {"notes": ["With 2% less and more volume (steps of 0.02 in ln V), and the shape and atoms relaxed, the pressure changes by +1.03 and −0.94 GPa, which is a bulk modulus of 49.3 GPa. Each 1% of volume changes a by 0.38%, b by 0.33% and c by 0.29%.", "The r²SCAN+rVV10 gap changes by +71 meV when squeezed and by −69 meV when stretched, so dE/d ln V is −3.50 eV and dE/dP is 71.0 meV per GPa.", "The gap stays direct, so the least direct gap has nearly the same slope.", "Spin–orbit coupling may invert the bands, and these values, which leave it out, could then be far off."]}, "run_times": {"this_property": ["r²SCAN+rVV10 relaxation in a fixed cell, 6 runs (16 atoms, 96 k-points): from 27 s (1 step) to 67 s (5 steps) on 16 vCPUs (AMD EPYC), summing to 4.6 min.", "r²SCAN+rVV10 single point with band energies, 3 runs (16 atoms): from 23 s (48 k-points, bands at 33 k-points) to 24 s (54 k-points, bands at 33 k-points) on 16 vCPUs (AMD EPYC), summing to 71 s.", "Together these used 93 vCPU-minutes."]}}